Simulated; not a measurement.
{"formula": "BaRhSb2", "space_group": "Cmcm", "property": "Bader charges", "method": {"name": "r²SCAN+rVV10, with Bader's analysis of the density", "program": "our DFT code", "known_error": "In our tests on over 100 crystals, our DFT code's and VASP's mean charges of an element differed by 0.01 e in the median, and by about 0.3 e at most, in perchlorates, where our DFT code's match a calculation with all the electrons."}, "notes": ["Sites are numbered by element in the order of the structure's list, and are given only where an element's atoms differ by 0.05 e or more.", "A Bader charge is not an oxidation state: in a salt it's usually smaller, and in an alloy it also counts how the atoms share the space.", "Our own script averages the atoms' charges, and gives any maximum of the density on a bond between two like atoms of a non-metal or metalloid to those atoms.", "Electrons between the atoms, as in an electride, count as an atom's unless the density has a maximum there.", "The values leave out spin–orbit coupling."], "structure": {"cell": {"a": 4.838, "b": 18.488, "c": 4.829}, "sites": [["Ba", "4c", 0, 0.1063, 0.25], ["Rh", "4c", 0, 0.3108, 0.25], ["Sb", "4c", 0, 0.4518, 0.25], ["Sb", "4c", 0, 0.7496, 0.25]], "relaxed_in": "r²SCAN+rVV10", "starting_structure": "a calculated one, made by putting other elements into a structure from the Materials Project or the Crystallography Open Database and relaxing it with the learned potential PET-OMat"}, "values": {"mean_charges_e": {"Ba": 1.26, "Rh": -0.74, "Sb": -0.26}, "charges_of_unlike_sites_e": {"Sb1": -0.57, "Sb2": 0.05}, "mean_basin_volumes_Å3": {"Ba": 26.8, "Rh": 21.9, "Sb": 29.7}}, "ground_state": {"method": "r²SCAN+rVV10", "program": "our DFT code", "energy_above_hull_meV_per_atom": 0, "magnetic_order": "none"}, "run_times": {"this_property": ["Our DFT code, r²SCAN+rVV10 single point with Bader charges (8 atoms, 400 k-points): 33 s on 4 vCPUs (AMD EPYC)."]}}